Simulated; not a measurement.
{"material": "amorphous Si₇₉Ti₁₃Al₈ oxide", "nominal_atomic_percent": {"Al": 2.7, "O": 66.22, "Si": 26.69, "Ti": 4.39}, "how_its_cells_were_made": "The learned potential PET-MAD-S 1.6 cooled 6 melts of about 100 atoms (starting temperature 4100 to 4300 K) at 89 to 94 K/ps, with its pressure corrected to DFT's, to 45% of their starting temperature, and then to 300 K in a few ps. VASP, in r²SCAN+rVV10 without spin, then relaxed each glass's atoms and volume at 0 K. Springs kept the hot anions from pairing. So fast a quench leaves more disorder than a real glass has, and the composition may really crystallise or unmix.", "cells": 6, "density": {"method": "The volume that VASP's r²SCAN+rVV10 gave after the learned potential's quench.", "known_error": "It was 4% from the measured density (root mean square) in 45 oxide glasses and dense films.", "g_per_cm3": 2.34}, "thermal_conductivity": {"method": "Calculated by the harmonic theory of Allen and Feldman, in r²SCAN+rVV10 without spin, by our plane-wave PAW DFT code. That relaxed each cell's atoms again at its volume, to 0.003 eV/Å, and found its force constants by perturbation theory, at 500 eV and Γ. They were interpolated to 4×4×4 wavevectors, with the long-ranged forces of the Born charges. A mode's diffusivity sums its couplings to the others by the heat flux, and we gave that sum's delta function a Gaussian's standard deviation of 1.4 to 1.5 meV, which is four spacings of the lower half of the modes. The modes have Bose–Einstein statistics, and the structure is frozen at every temperature. Anharmonicity, the long free paths of sound waves, any electrons' heat and a film's interfaces are left out.", "known_error": "It usually reads low, and it failed its check on films. For about 55 bulk oxide glasses at room temperature, it gave a median 0.8 of the measured value, and 0.65 to 1.1 for eight in ten. About a quarter of those were measured as diffusivities, which we multiplied by our own heat capacities. For 19 oxide and nitride films the median was 0.8 too, but that range was 0.5 to 1.6, and it predicted the changes between one laboratory's films no better than assuming none. In–Zn and In–Ga–Zn oxides read 0.45 to 0.75, and no oxide of Hf or Zr could be checked. Other temperatures are nearly unchecked, and the cold values can be much lower still, as Si₃N₄'s was at 100 K.", "numerical_tests": "In tests on three to fourteen oxide cells each, other k-points, a higher cutoff or HSE06 moved the value at 300 K by under 2%. Twice the atoms moved Al₂O₃'s by 2%, and SiO₂'s by −1 ± 8%. VASP's force constants, with our own sum, agreed within 3% in two cells.", "at_300_k_w_per_m_k": 0.915, "its_standard_error_over_the_cells": 0.03, "by_cell_at_300_k_w_per_m_k": {"1": 1.04, "2": 0.887, "3": 0.821, "4": 0.877, "5": 0.97, "6": 0.899}, "thermal_diffusivity_at_300_k_mm2_per_s": 0.538, "by_temperature_w_per_m_k": {"100 K": 0.468, "150 K": 0.643, "200 K": 0.763, "250 K": 0.85, "300 K": 0.915, "400 K": 1.01, "500 K": 1.06, "600 K": 1.1}}, "minimum_thermal_conductivity": {"method": "Cahill and Pohl's formula, for comparison, with the speeds of sound from Voigt's averages of VASP's r²SCAN+rVV10 elastic constants. For those a learned potential proposed how the ions follow a strain.", "known_error": "For about 75 oxides and nitrides, the value at 300 K was a median 1.0 times the measured one, and 0.7 to 1.6 for eight in ten. Such cells' Young's moduli average about a fifth under the measured ones, so the speeds are probably a tenth low.", "longitudinal_and_transverse_speeds_km_per_s": [5.7, 3.35], "at_300_k_w_per_m_k": 1.0, "at_high_temperature_w_per_m_k": 1.1}, "thermodynamics": {"method": "Our harmonic sums over the same r²SCAN+rVV10 modes of our DFT code, at constant volume.", "known_error": "They weren't checked against measurements. They leave out anharmonicity, expansion, the glass transition and the configurational entropy.", "heat_capacity_j_per_g_k": {"100 K": 0.265, "150 K": 0.413, "200 K": 0.536, "250 K": 0.64, "300 K": 0.726, "400 K": 0.857, "500 K": 0.946, "600 K": 1.01}, "vibrational_entropy_at_300_k_j_per_k_and_mole_of_atoms": 14.8, "zero_point_energy_mev_per_atom": 100.0}, "vibrations": {"method": "Our sums over the same harmonic r²SCAN+rVV10 modes and Allen–Feldman diffusivities of our DFT code, with the cells pooled. A participation ratio is 1 where all atoms share a mode's energy equally.", "known_error": "They weren't checked against measurements. In four cells of various glasses, VASP's wavenumbers agreed within about 5 cm⁻¹ (root mean square). So small a cell describes the lowest band poorly, and overstates a localised mode's participation ratio.", "columns": ["per cent of the modes", "their mean diffusivity in mm²/s", "per cent of the conductivity at 300 K", "their mean participation ratio at Γ", "per cent of the infrared intensity at Γ, by the Born charges of every cell"], "by_wavenumber_per_cm": {"0 to 100": [6.7, 0.953, 19.1, 0.49, 0.1], "100 to 200": [11.8, 0.811, 27.9, 0.51, 0.3], "200 to 300": [12.5, 0.624, 21.1, 0.48, 1.2], "300 to 400": [13.5, 0.43, 14.1, 0.48, 4.6], "400 to 500": [11.2, 0.314, 7.4, 0.43, 10.2], "500 to 600": [5.7, 0.295, 2.9, 0.39, 3.6], "600 to 700": [5.7, 0.318, 2.6, 0.34, 4.1], "700 to 800": [6.7, 0.266, 2.0, 0.29, 6.7], "800 to 900": [6.4, 0.153, 0.9, 0.2, 12.3], "900 to 1000": [4.0, 0.141, 0.4, 0.11, 16.2], "1000 to 1100": [7.7, 0.184, 0.7, 0.19, 28.2], "1100 to 1200": [6.4, 0.267, 0.6, 0.2, 10.0], "1200 to 1300": [1.9, 0.213, 0.1, 0.09, 2.6]}}, "dielectric_response": {"method": "Perturbation theory in r²SCAN+rVV10 by our DFT code, on a shifted 2×2×2 mesh, with the ions' part from the harmonic modes at Γ. One soft mode can dominate that part in a cell, so these are medians over every cell.", "known_error": "These weren't themselves checked against measurements. In 356 oxide cells both constants were a median 2% above those of a method in VASP, whose static constant erred by about 25% against measured oxides. That one was 1.6 to 1.8 times too high for five of nine films with much La or Zr, and only 0.4 to 0.6 of the four highest measured constants, those of Nb₂O₅, SrTa₂O₆, LaLuO₃ and a bismuth borate.", "electronic_dielectric_constant": 2.34, "static_dielectric_constant": 4.45, "mean_born_charges_e": {"Al": 2.68, "O": -1.7, "Si": 3.32, "Ti": 3.81}}, "run_times": ["r²SCAN+rVV10 relaxation, perturbation theory with a field and Allen–Feldman sums in our DFT code, 6 runs (98 to 103 atoms): 437 to 812 s each on 16 vCPUs (AMD EPYC, Intel Xeon)."]}